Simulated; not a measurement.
{"material": "amorphous Si₆₄B₂₆La₁₀ oxide", "family": "silicate glasses and oxynitrides", "design": {"base": "Si", "second": "La", "second_percent": 10, "third": "B", "third_percent": 26, "fourth": null, "fourth_percent": 0, "nitrogen": 0}, "nominal_atomic_percent": {"B": 9.22, "La": 3.55, "O": 64.54, "Si": 22.7}, "method": "One cell of this glass, which learned potentials quenched from the melt and DFT then relaxed. One cell's values scatter about the glass's. Springs kept the hot anions from pairing. So fast a quench leaves more disorder than a real glass has, and the composition may really crystallise or unmix. VASP then calculated the cells in r²SCAN+rVV10 at one k-point, without spin. A cell counts as relaxed if no force is over 0.15 eV/Å. A learned potential proposes how the ions follow a strain or a field, and directions in which it slides are pinned. That can leave one cell's modulus a fifth too high. The moduli are Voigt's averages, an upper bound. Neighbours are counted within 1.32 times the cation's usual distance to its three nearest anions, and their means are over the cations. The mean bond length averages each kind of bond's median. The formation energy is from the elements' crystals and molecules, whose runs had their own cutoff and k-meshes, with no correction. The electrons' responses are plain r²SCAN's. The spectrum is of independent electrons on a finer mesh, with the empty bands raised by HSE06's shift. Tauc's line is fitted where α is 30,000 to 200,000 per cm, and no gap is given where it ends well below the cells' lowest transitions. The index is at 633 nm, from ε∞ in a finite field, with that spectrum's dispersion.", "check_against_measurements": {"summary": "Against measurements on dense films and bulk glasses of oxides and oxynitrides, this method's mean error, and its root-mean-square error in a change, were: density 1% low and 5% (45 cases); Young's modulus 18% low and 21% (29 cases); index 1% high and 3% (34 cases); dielectric constant κ 3% low and 37% (76 cases); Tauc gap 13% low and 23% (31 cases, and 1 with no value). Over amorphous materials of all sorts, they were 1% high and 2% for 50 bond lengths, and 1% high and 13% for 53 coordination numbers. No formation energy or thermal conductivity was compared.", "properties": {"density": {"bar": "met", "least_change_taken_as_resolved": "12%"}, "Young's modulus": {"bar": "missed, with an error in a change of 21% (23% among films), against a bar of 11% and 64% for predicting no change", "least_change_taken_as_resolved": "26%"}, "refractive index": {"bar": "missed, with an error in a change of 4.1% among films, against a bar of 3.5% and 19% for predicting no change", "least_change_taken_as_resolved": "7%"}, "dielectric constant κ": {"bar": "missed, with an error in a change of 37% (45% among films), against a bar of 15% and 90% for predicting no change", "least_change_taken_as_resolved": "45%"}, "Tauc gap": {"bar": "missed, with an error in a change of 23%, against a bar of 9% and 39% for predicting no change", "least_change_taken_as_resolved": "26%"}, "mean bond length": {"bar": "missed, with an error in a change of 2.7% among films, against a bar of 2% and 22% for predicting no change", "least_change_taken_as_resolved": "4%"}, "mean coordination number": {"bar": "missed, with an error in a change of 13% (15% among films), against a bar of 10% and 69% for predicting no change", "least_change_taken_as_resolved": "17%"}}}, "atoms_in_the_cell": {"B": 10, "La": 4, "O": 67, "Si": 23}, "density_g_per_cm3": 2.777, "youngs_modulus_gpa": 58.758, "mean_coordination": 4.054, "mean_bond_length_angstrom": 1.761, "formation_energy_ev_per_atom": -2.942, "static_dielectric_constant": 5.674, "refractive_index": 1.561, "bulk_modulus_gpa": 31.231, "shear_modulus_gpa": 24.762, "electronic_dielectric_constant": 2.409, "hse06_gap_between_levels_at_gamma_ev": 6.285, "failures": [], "structure_from_the_learned_potential": {"cubic_cell_side_angstrom": 11.359, "positions_angstrom": {"B": [[3.1, 4.009, 10.482], [9.437, 9.668, 1.328], [10.14, 3.281, 0.791], [2.765, 3.026, 6.79], [0.246, 8.36, 0.563], [5.88, 5.57, 8.135], [3.711, 5.07, 2.568], [2.858, 2.663, 3.02], [2.519, 1.557, 11.051], [10.616, 6.851, 3.744]], "La": [[2.291, 6.006, 7.685], [5.471, 9.131, 3.429], [6.059, 0.799, 10.981], [5.294, 4.919, 5.323]], "O": [[10.213, 10.595, 4.537], [6.291, 5.793, 0.546], [4.778, 5.896, 7.485], [4.451, 7.117, 10.403], [9.877, 5.72, 3.824], [2.711, 4.524, 9.34], [1.409, 2.676, 6.852], [1.583, 2.68, 2.553], [4.097, 4.586, 11.273], [0.428, 0.2, 2.669], [8.862, 10.319, 0.265], [5.693, 1.08, 8.812], [7.082, 5.415, 7.408], [1.693, 0.883, 0.548], [10.806, 11.023, 9.978], [1.41, 7.986, 1.202], [2.669, 5.791, 2.067], [9.769, 3.313, 10.846], [7.836, 9.338, 4.847], [5.998, 5.238, 9.449], [3.425, 1.474, 3.395], [6.169, 7.369, 5.242], [5.949, 9.619, 6.578], [5.904, 0.437, 3.626], [9.259, 3.173, 3.783], [3.774, 10.844, 7.761], [3.58, 3.835, 3.128], [8.753, 9.759, 2.507], [0.339, 0.331, 7.63], [5.014, 1.676, 1.349], [0.557, 6.774, 3.336], [8.422, 3.311, 8.693], [5.546, 0.938, 6.121], [9.226, 7.638, 9.413], [3.11, 4.176, 6.167], [1.838, 10.258, 9.348], [9.814, 4.356, 1.57], [6.115, 3.163, 7.286], [1.256, 9.621, 4.349], [4.441, 9.829, 10.1], [6.646, 7.631, 2.332], [8.02, 8.177, 7.209], [6.548, 8.313, 9.392], [7.963, 1.307, 5.105], [0.124, 8.091, 10.619], [4.165, 8.353, 8.041], [0.2, 6.5, 8.509], [1.028, 0.706, 5.154], [3.657, 2.205, 7.426], [2.947, 7.949, 3.46], [7.073, 2.834, 11.009], [8.577, 1.06, 10.1], [10.776, 2.167, 1.261], [4.361, 10.566, 2.097], [7.553, 5.103, 2.81], [1.929, 7.467, 5.916], [3.656, 9.398, 5.491], [3.377, 0.83, 10.209], [4.955, 5.668, 2.82], [6.01, 2.992, 4.476], [10.614, 8.969, 1.313], [8.434, 3.739, 6.12], [8.402, 10.101, 9.061], [10.047, 8.026, 4.128], [2.511, 2.891, 11.057], [10.342, 2.004, 6.026], [11.128, 9.104, 8.238]], "Si": [[1.875, 7.14, 2.487], [9.222, 10.957, 10.166], [0.788, 1.492, 1.766], [8.049, 8.536, 8.782], [0.441, 1.455, 6.458], [4.63, 0.729, 2.561], [0.363, 10.52, 8.735], [0.399, 10.963, 4.17], [7.581, 3.863, 7.469], [6.433, 6.073, 2.114], [4.931, 8.369, 9.508], [9.096, 4.581, 3.0], [2.34, 8.572, 4.895], [4.378, 9.578, 6.944], [9.242, 9.407, 4.026], [5.224, 1.777, 7.476], [10.855, 7.741, 9.15], [6.354, 1.481, 4.819], [8.42, 2.716, 10.196], [9.032, 2.515, 5.245], [5.179, 5.665, 10.761], [3.34, 10.814, 9.343], [7.007, 8.487, 6.006]]}}, "structure_relaxed_by_dft": {"cubic_cell_side_angstrom": 11.25, "positions_angstrom": {"B": [[3.045, 4.109, 10.457], [9.248, 9.829, 1.175], [10.114, 3.316, 0.818], [2.784, 2.795, 6.615], [0.185, 8.334, 0.553], [5.483, 5.554, 7.835], [3.7, 5.1, 2.289], [2.883, 2.711, 2.985], [2.525, 1.621, 10.935], [10.485, 6.732, 3.67]], "La": [[1.876, 5.482, 7.385], [5.347, 8.844, 3.385], [6.155, 0.808, 10.912], [5.19, 4.794, 5.031]], "O": [[10.142, 10.495, 4.49], [6.436, 5.646, 0.39], [4.377, 5.712, 7.128], [4.527, 7.216, 10.634], [9.634, 5.704, 3.936], [2.656, 4.724, 9.364], [1.39, 2.642, 6.891], [1.599, 2.687, 2.535], [4.107, 4.602, 0.004], [0.493, 0.174, 2.643], [8.625, 10.615, 0.194], [5.703, 0.941, 8.734], [6.725, 5.415, 7.143], [1.719, 0.91, 0.529], [10.755, 10.906, 9.929], [1.217, 8.112, 1.443], [2.616, 5.807, 1.853], [9.803, 3.431, 10.745], [7.832, 9.165, 4.766], [5.636, 5.372, 9.179], [3.452, 1.567, 3.479], [6.125, 7.267, 5.164], [5.956, 9.51, 6.503], [5.846, 0.312, 3.536], [9.208, 3.095, 3.823], [3.764, 10.665, 7.72], [3.634, 3.881, 2.922], [8.65, 9.845, 2.404], [0.424, 0.223, 7.579], [4.756, 1.33, 1.261], [0.52, 6.434, 3.31], [8.233, 3.732, 8.73], [5.471, 0.866, 6.026], [9.162, 7.634, 9.467], [3.12, 3.781, 5.774], [1.898, 10.114, 9.384], [9.786, 4.353, 1.65], [6.037, 3.068, 7.267], [1.296, 9.525, 4.411], [4.47, 9.847, 10.147], [6.763, 7.557, 2.19], [7.951, 8.036, 7.199], [6.6, 8.369, 9.507], [7.909, 1.192, 5.09], [0.265, 7.757, 10.59], [4.335, 8.221, 8.127], [0.008, 6.259, 8.402], [1.017, 0.76, 5.112], [3.624, 2.07, 7.404], [2.851, 7.692, 3.572], [7.19, 2.79, 11.045], [8.679, 1.287, 9.632], [10.68, 2.148, 1.257], [3.954, 10.309, 2.44], [7.449, 4.968, 2.781], [1.722, 7.325, 5.993], [3.637, 9.1, 5.569], [3.348, 0.951, 10.035], [4.924, 5.761, 2.556], [6.044, 2.873, 4.342], [10.367, 9.109, 0.939], [8.313, 3.686, 6.115], [8.41, 10.097, 8.866], [10.051, 8.014, 3.758], [2.468, 2.961, 10.964], [10.204, 1.951, 6.132], [11.122, 8.916, 8.249]], "Si": [[1.78, 7.038, 2.491], [9.165, 11.045, 9.937], [0.811, 1.486, 1.754], [8.029, 8.514, 8.747], [0.43, 1.402, 6.469], [4.44, 0.573, 2.626], [0.442, 10.343, 8.728], [0.445, 10.853, 4.15], [7.395, 3.947, 7.4], [6.491, 6.01, 1.957], [4.988, 8.378, 9.617], [9.002, 4.506, 3.055], [2.271, 8.385, 4.983], [4.414, 9.384, 6.965], [9.172, 9.353, 3.875], [5.203, 1.661, 7.413], [10.775, 7.557, 9.139], [6.315, 1.356, 4.728], [8.446, 2.872, 10.076], [8.924, 2.44, 5.279], [5.154, 5.691, 10.663], [3.367, 10.759, 9.31], [6.998, 8.362, 5.943]]}}, "run_times": ["melt and quench on the learned potential PET-MAD-S 1.6 (with VASP's single points, to correct its pressure), 6 runs (96 to 104 atoms): 2,774 to 7,612 s each on 4 vCPUs (AMD EPYC, Intel Xeon).", "r²SCAN+rVV10 relaxation in VASP, 6 runs (96 to 104 atoms): 326 to 868 s each on 16 vCPUs (AMD EPYC, Intel Xeon).", "r²SCAN response to a field in VASP, 4 runs (99 to 104 atoms): 1,228 to 2,639 s each on 16 vCPUs (AMD EPYC, Intel Xeon).", "r²SCAN+rVV10 force constants in VASP, 4 runs (99 to 104 atoms): 449 to 917 s each on 16 vCPUs (AMD EPYC, Intel Xeon).", "r²SCAN+rVV10 elastic constants in VASP, 6 runs (96 to 104 atoms): 821 to 1,346 s each on 16 vCPUs (AMD EPYC, Intel Xeon).", "HSE06 levels in VASP, 4 runs (99 to 104 atoms): 181 to 268 s each on 16 vCPUs (AMD EPYC, Intel Xeon).", "r²SCAN optical spectrum in VASP, 4 runs (99 to 104 atoms): 671 to 1,285 s each on 16 vCPUs (AMD EPYC)."]}